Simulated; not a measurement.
{"formula": "LaHfTiIr2", "space_group": "I-4m2", "property": "Bader charges", "method": {"name": "r²SCAN, with Bader's analysis of the density", "program": "our DFT code", "known_error": "In our tests on over 100 crystals, our DFT code's and VASP's mean charges of an element differed by 0.01 e in the median, and by about 0.3 e at most, in perchlorates, where our DFT code's match a calculation with all the electrons."}, "notes": ["A Bader charge is not an oxidation state: in a salt it's usually smaller, and in an alloy it also counts how the atoms share the space.", "Our own script averages the atoms' charges, and gives any maximum of the density on a bond between two like atoms of a non-metal or metalloid to those atoms.", "Electrons between the atoms, as in an electride, count as an atom's unless the density has a maximum there.", "The values leave out spin–orbit coupling."], "structure": {"cell": {"a": 4.402, "c": 10.976}, "sites": [["La", "2a", 0, 0, 0], ["Hf", "2c", 0, 0.5, 0.25], ["Ti", "2d", 0, 0.5, 0.75], ["Ir", "4e", 0, 0, 0.379]], "relaxed_in": "r²SCAN", "starting_structure": "a calculated one from the Alexandria database"}, "values": {"mean_charges_e": {"La": 1.49, "Hf": 1.44, "Ti": 1.34, "Ir": -2.13}, "mean_basin_volumes_Å3": {"La": 22.3, "Hf": 14.8, "Ti": 11.2, "Ir": 29.0}}, "ground_state": {"method": "r²SCAN", "program": "our DFT code", "energy_above_hull_meV_per_atom": 20, "magnetic_order": "none"}, "run_times": {"this_property": ["Our DFT code, r²SCAN single point with Bader charges (5 atoms, 864 k-points): 27 s on 4 vCPUs (AMD EPYC)."]}}